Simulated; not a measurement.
{"formula": "PrGeBO5", "space_group": "P3_1", "property": "band gap", "method": {"name": "HSE06, without phonons or spin–orbit coupling", "program": "our DFT code"}, "notes": ["Real 4f levels can lie within the gap, and absorb light below it.", "The remaining notes are on the crystal's structure and ground state.", "Pr is calculated as trivalent, with its 4f electrons held in the core, so their moment and levels are left out. Its PAW file is pslibrary's, regenerated with an added f projector that was set by agreement with VASP.", "Pr's filled 4f level can really lie above the anions' bands, and narrow the gap greatly. Pr₂O₃'s measured optical gap is 3.9 eV (quoted by Boust et al., arXiv:2110.00400), while in our test HSE06 gave 5.3 with Pr's 4f shell frozen."], "values": {"band_gap_eV": 6.03, "gap_type": "indirect", "valence_top_at": "K", "conduction_bottom_at": "Γ", "least_direct_gap_eV": 6.06, "least_direct_gap_at": "Γ"}, "structure": {"cell": {"a": 6.983, "c": 6.802}, "sites": [["Pr", "3a", 0.0021, 0.4156, 0], ["Ge", "3a", 0.4226, 0.0066, 0.1673], ["B", "3a", 0.0163, 0.8996, 0.9697], ["O", "3a", 0.02, 0.0646, 0.1019], ["O", "3a", 0.138, 0.6126, 0.6762], ["O", "3a", 0.1564, 0.3508, 0.3439], ["O", "3a", 0.3259, 0.1411, 0.3278], ["O", "3a", 0.5474, 0.3892, 0.6535]], "relaxed_in": "r²SCAN", "starting_structure": "a calculated one from the Materials Project"}, "ground_state": {"method": "r²SCAN", "program": "our DFT code", "energy_above_hull_meV_per_atom": 0, "band_gap_eV": 4.83, "magnetic_order_without_4f_moments": "none"}, "notes_on_the_results": {"on_the_method": {"known_error": "In our tests on 19 crystals other than halides to which it gave over 6 eV, HSE06 missed the measured gap, mostly an edge of absorption, by 0.65 eV on average, and was usually too narrow."}}, "run_times": {"this_property": ["Our DFT code, HSE06 single point with band energies (24 atoms, 18 k-points, bands at 3 k-points): 73 s on 16 vCPUs (AMD EPYC)."]}}